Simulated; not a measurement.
{"formula": "CuScW2O8", "space_group": "P-1", "property": "surface energy and band edges", "of": {"face": "(1 1 0)", "termination": "O, with O at 0.89 Å, O at 1.48 Å and WO at 1.78 Å beneath it as cut"}, "method": {"name": "r²SCAN on a slab", "program": "dft"}, "notes": ["The cut isn't flat, but goes round some atoms.", "The cut breaks 4.5 Cu–O (1.82 Å), 4.5 Sc–O (2.16 Å) and 4.5 W–O (2.21 Å) bonds per nm², for the two new faces together.", "The slab is bare and stoichiometric. A learned potential (PET-OMat) chose its cut and starting positions, from which r²SCAN relaxed it.", "The values leave out spin–orbit coupling.", "The remaining notes are on the crystal's structure and ground state.", "r²SCAN binds monovalent Cu in oxides too weakly against divalent Cu and the metal, by about 0.1 eV for each Cu atom in our test against measurement. So it makes Cu₂O unstable against CuO and Cu, though the real one is stable.", "r²SCAN puts Cu's and Ag's filled d levels too high, so such a compound's gap is typically 0.8 to 1.5 eV too narrow, and can close."], "caution": "Some of these results are doubtful; see the notes after them.", "values": {"surface_energy_J_per_m2": null, "ionisation_energy_eV": null, "electron_affinity_eV": null}, "structure": {"cell": {"a": 4.983, "b": 5.815, "c": 5.874, "alpha": 69.3, "beta": 65.46, "gamma": 89.54}, "sites": [["Cu", "1a", 0, 0, 0], ["Sc", "1e", 0.5, 0.5, 0], ["W", "2i", 0.2581, 0.8197, 0.4863], ["O", "2i", 0.1678, 0.1767, 0.2967], ["O", "2i", 0.2521, 0.6954, 0.251], ["O", "2i", 0.2784, 0.5617, 0.7531], ["O", "2i", 0.343, 0.0324, 0.7026]], "relaxed_in": "r²SCAN", "starting_structure": "a calculated one from the Alexandria database", "slab": {"atoms": 48, "thickness_A": 12.8, "surface_cell": {"a": 5.87, "b": 7.63, "gamma": 89.9}}}, "ground_state": {"method": "r²SCAN", "program": "dft", "energy_above_hull_meV_per_atom": 28, "magnetic_order": "none"}, "notes_on_the_results": {"notes": ["More than 3.5 Å below the face, neighbouring atoms move 0.9 Å against each other as the slab relaxes, so it may no longer be a piece of this crystal. So its figures are unreliable, and none is given as a value.", "The remaining notes are on the crystal's structure and ground state.", "Another structure of this formula, one from the Materials Project in space group C2/c, lies 26 meV per atom below the crystal."], "on_the_method": {"known_error": "None applies, since it gives no value."}}, "run_times": {"this_property": ["The learned potential PET-OMat, first guess at the structure, which DFT may not use (12 atoms): 12 s on 4 vCPUs (AMD EPYC).", "The learned potential PET-OMat, screening and relaxations of candidate slabs, 3 runs (at most 128 atoms): from 1.9 min (1 face) to 17 min (14 faces) on 16 vCPUs (AMD EPYC), summing to 22 min.", "r²SCAN relaxation in a fixed cell, 5 runs (cell with vacuum): from 53 s (72 atoms, 8 k-points, 6 steps) to 77 s (48 atoms, 8 k-points, 10 steps) on 16 vCPUs (Intel Xeon), summing to 5.1 min.", "r²SCAN single point, 8 runs: from 7 s (48 atoms, 6 k-points, cell with vacuum) to 50 s (72 atoms, 12 k-points, cell with vacuum) on 16 vCPUs, summing to 3.2 min.", "r²SCAN single point, 2 runs (12 atoms, 96 k-points): 17 to 24 s each on 4 vCPUs (Intel Xeon).", "r²SCAN single point with band energies, 2 runs (72 atoms, cell with vacuum): 30 s (10 k-points, bands at 22 k-points) and 85 s (12 k-points, bands at 29 k-points) on 16 vCPUs.", "r²SCAN single point with band energies, 2 runs (12 atoms, bands at 1 k-point): 17 s (60 k-points) and 28 s (120 k-points) on 4 vCPUs (Intel Xeon).", "HSE06 single point with band energies (12 atoms, 120 k-points, bands at 4 k-points): 49 s on 16 vCPUs (Intel Xeon).", "HSE06 single point, 2 runs (48 atoms, 6 k-points, cell with vacuum): 95 s to 1.9 min each on 16 vCPUs (Intel Xeon).", "Together these used 9.8 vCPU-hours.", "These runs were for 3 cuts of its faces together."]}}